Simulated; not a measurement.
{"formula": "Ge2SiS4", "space_group": "P2_1/c", "property": "point defect", "of": {"defect": "S on Si's site"}, "method": {"name": "HSE06 supercell at one k-point, with the atoms held where r²SCAN+rVV10 left them after a search in PBEsol, and corrected for its size", "program": "VASP 6.6.1, with our DFT code for the band gap and the permittivities, and pydefect 0.10.1 for the correction", "known_error": "This sort of defect wasn't checked systematically, but donors' levels deeper than 0.1 eV were 0.3 eV from measured ones on average, and anion vacancies' 0.5 eV; it binds localised holes less deeply than our study in r²SCAN, by up to 2 eV in the widest gaps."}, "notes": ["Charges from +2 to −2 were calculated, in a supercell of 56 atoms whose images lie 10.9 Å apart. There, at one mean-value k-point, away from Γ, VASP relaxed 20 defect structures with PBEsol, and then, with r²SCAN+rVV10, the best at each charge that the defect held. A relaxation stops, often at its first step in the second functional, once it is predicted to gain under 4 meV more in the first or 8 meV in the second, and that gain is counted. One that runs out of steps may have up to 50 meV left. The size correction (after Kumagai and Oba) uses a static permittivity of 11.1 to 12.5 by axis.", "VASP then ran HSE06 on six of the defect's structures and on the perfect cell, with the atoms held. Those are the states that were stable in r²SCAN or might become so, and the hybrid hasn't tested any other charge. The valence-band top is the perfect cell's highest level, moved by r²SCAN's step from its k-point to the true top, and the gap of 3.0 eV is HSE06's by our DFT code.", "Only the nearest neighbours are listed, so longer bonds may be left out.", "The remaining notes are on the crystal's structure and ground state.", "The gap in r²SCAN+rVV10 is typically 20 to 30% too narrow, by our tests."], "caution": "Some of these results are doubtful; see the notes after them.", "values": {"host_band_gap_eV": 3.04, "stable_charges": [2, 0, -1, -2], "transition_levels": [{"charges": "+2/0", "above_valence_band_eV": 0.94, "below_conduction_band_eV": 2.11}, {"charges": "0/-1", "above_valence_band_eV": 1.46, "below_conduction_band_eV": 1.59}, {"charges": "-1/-2", "above_valence_band_eV": 1.5, "below_conduction_band_eV": 1.55}]}, "structure": {"cell": {"a": 8.015, "b": 8.38, "c": 10.923, "beta": 117.37}, "sites": [["Ge", "4e", 0.0347, 0.1679, 0.2803], ["Ge", "4e", 0.4754, 0.747, 0.9026], ["Si", "4e", 0.1997, 0.7179, 0.5298], ["S", "4e", 0.0659, 0.1902, 0.6043], ["S", "4e", 0.1939, 0.6237, 0.7101], ["S", "4e", 0.2487, 0.5411, 0.4064], ["S", "4e", 0.4319, 0.6296, 0.0857]], "relaxed_in": "r²SCAN+rVV10", "starting_structure": "a guess, made by putting other elements into another crystal's structure, and relaxing or resizing it with learned potentials"}, "ground_state": {"method": "r²SCAN+rVV10", "program": "our DFT code", "energy_above_hull_meV_per_atom": 56, "magnetic_order": "none"}, "notes_on_the_results": {"notes": ["As the Fermi level rises through the gap, the defect's charge goes from +2 to 0, then −1, then −2. (+2/0) lies 0.94 eV above the valence-band top and 2.11 eV below the conduction-band bottom. It takes more than one electron at once (negative U), and there the charge +1 lies 0.56 eV higher. (0/−1) lies 1.46 eV above the valence-band top and 1.59 eV below the conduction-band bottom. (−1/−2) lies 1.50 eV above the valence-band top and 1.55 eV below the conduction-band bottom.", "Counting from the valence-band top, the study from r²SCAN+rVV10's energies, in the same gap, has (+2/0) at 0.86 eV; (0/−1) unsettled at 1.13 eV; (−1/−2) at 1.68 eV. That study's energy at a charge of −1 isn't plain r²SCAN's, whose self-interaction tends to spread a carrier. The trapped hole's energy is taken from its orbital, as calculated in the same structure without that carrier.", "At a charge of +2, it has 3 S at 2.02 to 2.11 Å, where Si had 4 S at 2.10 to 2.16 Å (of which 1 S is now 3.14 Å away), and lies 0.9 Å off the site, and one S atom has moved 1.8 Å off its site, and two S have formed a bond of 2.03 Å. At a charge of 0, it has 3 S at 2.02 to 2.14 Å, where Si had 4 S at 2.10 to 2.16 Å (of which 1 S is now 2.97 Å away), and lies 0.7 Å off the site, and one S atom has moved 1.0 Å away from the defect's site. At a charge of −1, with one unpaired electron and 37% of the atoms' spin on one S, it has 2 S at 1.99 Å, where Si had 4 S at 2.10 to 2.16 Å (of which 2 S are now 2.85 to 3.55 Å away), and lies 1.3 Å off the site. At a charge of −2, it has 2 S at 2.02 Å, where Si had 4 S at 2.10 to 2.16 Å (of which 2 S are now 2.89 to 3.27 Å away), and lies 1.0 Å off the site.", "With self-interaction taken out, the study in r²SCAN traps a hole 1.68 eV from the valence-band top, at a charge of −1. Methods can differ by half an eV or more on such a carrier, even on one structure.", "The charge −1 is stable by only 0.02 eV, which is within this method's error, so it may not be stable at all. HSE06 often makes so wide a gap too narrow, by a few tenths of an eV or, in the widest, by over 2 eV, so levels may lie further from one edge or both than is given, and one just inside the true gap may be missed."]}, "run_times": {"this_property": ["Our DFT code, r²SCAN single point (28 atoms, 16 k-points): 12 s on 4 vCPUs (AMD EPYC).", "Our DFT code, r²SCAN single point (28 atoms, 60 k-points): 12 s on 16 vCPUs (AMD EPYC).", "Our DFT code, r²SCAN single point with band energies, 3 runs (28 atoms, 16 k-points): from 14 s (bands at 34 k-points) to 20 s (bands at 50 k-points) on 16 vCPUs (AMD EPYC), summing to 51 s.", "Our DFT code, HSE06 single point with band energies (28 atoms, 20 k-points, bands at 3 k-points): 3.9 min on 32 vCPUs (AMD EPYC).", "Our DFT code, r²SCAN single point with band energies (28 atoms, 30 k-points, bands at 4 k-points): 8 s on 16 vCPUs (AMD EPYC).", "Our DFT code, r²SCAN DFPT Γ-point phonons, permittivity and Born charges with their ground state (28 atoms, 24 k-points, further k-points of its own for the field's response): 1.9 min on 16 vCPUs (AMD EPYC).", "pydefect, finite-size charge corrections, 30 runs: 1 to 5 s each on 4 vCPUs, summing to 70 s.", "Its runs, timed or not, include those on the perfect crystal, and the semilocal search for the defect's structures."]}}